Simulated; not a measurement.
{"material": "amorphous Zr₄₂Al₃₀Hf₂₈ oxynitride with 10% N", "family": "amorphous high-κ oxides", "design": {"base": "Zr", "second": "Hf", "second_percent": 28, "third": "Al", "third_percent": 30, "fourth": null, "fourth_percent": 0, "nitrogen": 10}, "nominal_atomic_percent": {"Al": 10.86, "Hf": 10.14, "N": 6.38, "O": 57.41, "Zr": 15.21}, "method": "One cell of this glass, which learned potentials quenched from the melt and DFT then relaxed. One cell's values scatter about the glass's. Springs kept the hot anions from pairing. So fast a quench leaves more disorder than a real glass has, and the composition may really crystallise or unmix. VASP then calculated the cells in r²SCAN+rVV10 at one k-point, without spin. A learned potential proposes how the ions follow a strain or a field, and directions in which it slides are pinned. That can leave one cell's modulus a fifth too high. The moduli are Voigt's averages, an upper bound. Neighbours are counted within 1.32 times the cation's usual distance to its three nearest anions, and their means are over the cations. The mean bond length averages each kind of bond's median. The formation energy is from the elements' crystals and molecules, with no correction. The electrons' responses are plain r²SCAN's. The spectrum is of independent electrons on a finer mesh, with the empty bands raised by HSE06's shift. Tauc's line is fitted where α is 30,000 to 200,000 per cm, and no gap is given where it ends well below the cells' lowest transitions. The index is at 633 nm, from ε∞ in a finite field, with that spectrum's dispersion.", "check_against_measurements": {"summary": "Against measurements on dense films and bulk glasses of oxides and oxynitrides, this method's mean error, and its root-mean-square error in a change, were: density 1% low and 5% (45 cases); Young's modulus 18% low and 21% (29 cases); index 1% high and 3% (34 cases); dielectric constant κ 3% low and 37% (76 cases); Tauc gap 13% low and 23% (31 cases, and 1 with no value). Over amorphous materials of all sorts, they were 1% high and 2% for 50 bond lengths, and 1% high and 13% for 53 coordination numbers. No formation energy or thermal conductivity was compared.", "properties": {"density": {"bar": "met", "least_change_taken_as_resolved": "12%"}, "Young's modulus": {"bar": "missed, with an error in a change of 21% (23% among films), against a bar of 11% and 64% for predicting no change", "least_change_taken_as_resolved": "26%"}, "refractive index": {"bar": "missed, with an error in a change of 4.1% among films, against a bar of 3.5% and 19% for predicting no change", "least_change_taken_as_resolved": "7%"}, "dielectric constant κ": {"bar": "missed, with an error in a change of 37% (45% among films), against a bar of 15% and 90% for predicting no change", "least_change_taken_as_resolved": "57%"}, "Tauc gap": {"bar": "missed, with an error in a change of 23%, against a bar of 9% and 39% for predicting no change", "least_change_taken_as_resolved": "26%"}, "mean bond length": {"bar": "missed, with an error in a change of 2.7% among films, against a bar of 2% and 22% for predicting no change", "least_change_taken_as_resolved": "4%"}, "mean coordination number": {"bar": "missed, with an error in a change of 13% (15% among films), against a bar of 10% and 69% for predicting no change", "least_change_taken_as_resolved": "17%"}}}, "known_limit": "In the comparison with measurements, five of nine films with much La or Zr had a calculated κ of 1.6 to 1.8 times the measured one, though two of LaLuO₃ had a third too little. So a rise in κ that comes from adding either may not be real.", "atoms_in_the_cell": {"Al": 10, "Hf": 10, "N": 6, "O": 56, "Zr": 15}, "density_g_per_cm3": 6.151, "youngs_modulus_gpa": 132.279, "mean_coordination": 5.686, "mean_bond_length_angstrom": 2.056, "formation_energy_ev_per_atom": -3.343, "bulk_modulus_gpa": 110.96, "shear_modulus_gpa": 50.825, "failures": [], "structure_from_the_learned_potential": {"cubic_cell_side_angstrom": 10.595, "positions_angstrom": {"Al": [[8.99, 5.082, 4.579], [6.902, 6.838, 5.582], [2.899, 1.264, 5.572], [1.592, 9.192, 1.334], [8.87, 8.722, 7.536], [5.806, 6.681, 2.637], [6.491, 9.234, 2.034], [1.058, 4.056, 6.017], [8.993, 1.189, 8.277], [8.971, 3.743, 7.445]], "Hf": [[7.919, 3.98, 1.548], [5.86, 4.507, 9.169], [0.18, 4.078, 10.064], [5.26, 9.124, 5.128], [3.761, 0.592, 2.791], [0.183, 6.486, 2.013], [2.023, 8.873, 4.635], [3.865, 6.726, 7.071], [10.379, 0.598, 5.643], [6.282, 1.363, 10.526]], "N": [[5.587, 7.846, 1.113], [6.952, 10.121, 0.465], [6.53, 7.745, 4.01], [2.068, 0.883, 8.577], [4.325, 2.118, 6.598], [4.107, 7.661, 9.244]], "O": [[6.798, 6.287, 9.515], [10.445, 1.727, 3.927], [1.666, 10.505, 5.895], [0.013, 9.059, 4.816], [4.469, 4.866, 7.734], [2.323, 1.556, 1.492], [1.445, 7.049, 3.622], [2.115, 7.872, 7.54], [10.541, 2.533, 0.912], [9.924, 4.651, 6.054], [9.775, 0.344, 9.709], [4.048, 6.474, 2.6], [4.361, 5.008, 0.035], [9.661, 7.683, 0.612], [9.486, 5.188, 8.514], [1.774, 7.486, 1.12], [0.868, 4.743, 1.616], [7.958, 8.622, 9.103], [7.643, 1.919, 1.893], [1.149, 4.093, 7.928], [4.985, 10.432, 9.343], [9.436, 10.313, 7.255], [3.732, 10.403, 4.735], [7.384, 5.207, 5.318], [6.946, 3.364, 10.475], [8.639, 0.02, 4.566], [4.702, 2.613, 9.439], [8.311, 7.819, 6.129], [9.214, 5.158, 0.542], [3.132, 4.015, 2.484], [6.541, 10.259, 6.09], [1.235, 4.267, 4.244], [5.539, 10.149, 3.167], [2.127, 5.611, 6.227], [2.37, 9.863, 10.556], [8.921, 3.796, 3.37], [7.221, 1.147, 8.63], [1.632, 2.394, 6.23], [4.899, 1.694, 1.43], [9.183, 2.099, 6.587], [9.388, 6.546, 3.592], [2.788, 1.905, 3.912], [2.052, 3.116, 10.098], [3.568, 7.695, 5.181], [8.254, 9.093, 2.35], [9.565, 2.79, 8.929], [0.159, 10.165, 1.34], [6.624, 2.52, 4.729], [5.7, 7.436, 6.679], [1.169, 5.906, 9.744], [10.036, 7.655, 8.258], [4.254, 9.666, 7.046], [6.636, 5.213, 2.215], [4.563, 5.168, 5.115], [2.462, 9.587, 2.783], [7.084, 3.885, 7.586]], "Zr": [[2.892, 5.556, 4.005], [1.058, 1.024, 10.426], [3.667, 3.199, 0.78], [5.954, 8.561, 9.794], [2.779, 2.689, 8.109], [3.669, 6.836, 0.513], [8.755, 8.578, 4.194], [5.696, 3.759, 5.948], [1.116, 2.876, 2.735], [2.97, 9.535, 8.58], [8.988, 9.629, 0.427], [8.206, 1.827, 3.788], [8.77, 6.642, 9.669], [5.559, 0.657, 7.455], [0.817, 6.239, 7.868]]}}, "structure_relaxed_by_dft": {"cubic_cell_side_angstrom": 10.593, "positions_angstrom": {"Al": [[8.998, 5.082, 4.578], [6.903, 6.836, 5.574], [2.906, 1.265, 5.574], [1.585, 9.193, 1.336], [8.856, 8.728, 7.531], [5.789, 6.674, 2.622], [6.486, 9.22, 2.031], [1.062, 4.064, 6.018], [8.997, 1.188, 8.276], [8.974, 3.743, 7.456]], "Hf": [[7.931, 3.977, 1.543], [5.853, 4.503, 9.179], [0.185, 4.082, 10.067], [5.261, 9.126, 5.123], [3.755, 0.593, 2.793], [0.169, 6.482, 2.007], [2.031, 8.872, 4.635], [3.869, 6.73, 7.075], [10.389, 0.599, 5.64], [6.284, 1.363, 10.536]], "N": [[5.56, 7.842, 1.099], [6.945, 10.114, 0.467], [6.522, 7.736, 3.998], [2.082, 0.905, 8.584], [4.337, 2.108, 6.596], [4.089, 7.645, 9.221]], "O": [[6.793, 6.286, 9.51], [10.441, 1.729, 3.933], [1.679, 10.505, 5.912], [0.02, 9.086, 4.806], [4.474, 4.863, 7.726], [2.325, 1.542, 1.489], [1.442, 7.064, 3.63], [2.108, 7.881, 7.521], [10.533, 2.54, 0.919], [9.922, 4.654, 6.062], [9.783, 0.334, 9.695], [4.032, 6.468, 2.584], [4.362, 5.003, 0.035], [9.648, 7.682, 0.608], [9.487, 5.181, 8.525], [1.752, 7.488, 1.133], [0.879, 4.748, 1.629], [7.95, 8.628, 9.093], [7.646, 1.916, 1.88], [1.152, 4.108, 7.926], [4.975, 10.432, 9.353], [9.445, 10.312, 7.252], [3.727, 10.403, 4.732], [7.39, 5.206, 5.315], [6.961, 3.369, 10.465], [8.633, 0.022, 4.57], [4.713, 2.626, 9.441], [8.304, 7.824, 6.121], [9.23, 5.17, 0.557], [3.135, 4.004, 2.484], [6.556, 10.234, 6.11], [1.226, 4.276, 4.25], [5.529, 10.133, 3.165], [2.135, 5.615, 6.224], [2.342, 9.846, 10.536], [8.923, 3.793, 3.371], [7.231, 1.141, 8.643], [1.652, 2.407, 6.235], [4.896, 1.689, 1.431], [9.197, 2.104, 6.597], [9.397, 6.543, 3.602], [2.76, 1.892, 3.911], [2.044, 3.123, 10.093], [3.58, 7.694, 5.175], [8.247, 9.072, 2.348], [9.583, 2.784, 8.94], [0.153, 10.166, 1.354], [6.62, 2.509, 4.73], [5.703, 7.421, 6.677], [1.181, 5.917, 9.748], [10.02, 7.65, 8.243], [4.257, 9.662, 7.044], [6.643, 5.215, 2.204], [4.561, 5.148, 5.096], [2.473, 9.581, 2.774], [7.088, 3.883, 7.591]], "Zr": [[2.885, 5.567, 4.003], [1.049, 1.025, 10.424], [3.659, 3.189, 0.781], [5.933, 8.533, 9.783], [2.79, 2.714, 8.104], [3.639, 6.824, 0.503], [8.753, 8.586, 4.196], [5.708, 3.765, 5.946], [1.114, 2.873, 2.743], [2.947, 9.546, 8.567], [8.977, 9.632, 0.426], [8.201, 1.819, 3.78], [8.765, 6.646, 9.662], [5.568, 0.643, 7.469], [0.821, 6.244, 7.863]]}}, "run_times": ["melt and quench on the learned potential PET-MAD-S 1.6 (with VASP's single points, to correct its pressure), 6 runs (97 to 102 atoms): 4,415 to 8,983 s each on 4 vCPUs (AMD EPYC).", "r²SCAN+rVV10 relaxation in VASP, 6 runs (97 to 102 atoms): 217 to 530 s each on 16 vCPUs (AMD EPYC, Intel Xeon).", "r²SCAN response to a field in VASP, 4 runs (97 to 102 atoms): 739 to 1,633 s each on 16 vCPUs (AMD EPYC, Intel Xeon).", "r²SCAN+rVV10 force constants in VASP, 4 runs (97 to 102 atoms): 409 to 746 s each on 16 vCPUs (AMD EPYC, Intel Xeon).", "r²SCAN+rVV10 elastic constants in VASP, 6 runs (97 to 102 atoms): 617 to 1,291 s each on 16 vCPUs (AMD EPYC, Intel Xeon).", "HSE06 levels in VASP, 4 runs (97 to 102 atoms): 106 to 290 s each on 16 vCPUs (AMD EPYC).", "r²SCAN optical spectrum in VASP, 4 runs (97 to 102 atoms): 446 to 1,025 s each on 16 vCPUs (AMD EPYC, Intel Xeon)."]}